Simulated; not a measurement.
{"formula": "NaN3", "space_group": "R-3m", "property": "infrared spectrum", "method": {"name": "r²SCAN, from the harmonic vibrations at Γ and the Born charges", "program": "dft", "known_error": "In our tests of r²SCAN on 200 measured infrared and Raman lines of 41 crystals, half of the frequencies were within 1.6% and nine in ten within 7%, soft ones worst, but no intensity was compared with a measurement."}, "notes": ["By symmetry, the optical modes are A1g + Eg, seen in Raman spectra alone; and 2A2u + 2Eu, seen in infrared spectra alone.", "The lines are at their harmonic, transverse frequencies. Stability away from Γ wasn't calculated. Intensities are areas, averaged over directions and for a mole of the formula as it's written. A relative one has the largest as 100, and is null where symmetry forbids the line. Brackets give the direction of the field that is absorbed. Only the main shares of the kinetic energy are given.", "The remaining notes are on the crystal's structure and ground state.", "r²SCAN makes azides too stable beside N₂. So an azide can seem stable though the real one would release energy by giving off N₂.", "The gap in r²SCAN is typically 20 to 30% too narrow, by our tests."], "values": {"infrared_active_lines": 4, "strongest_line_cm-1": 2195, "its_intensity_km_per_mol": 1229, "total_intensity_km_per_mol": 1568, "highest_polar_longitudinal_frequency_cm-1": 2274, "lines": [{"frequency_cm-1": 124, "symmetry": "Eg", "relative_intensity": null, "raman_active": true, "kinetic_energy": "N 100%", "motion": "turns N₃ groups"}, {"frequency_cm-1": 190, "symmetry": "Eu (⊥ c)", "relative_intensity": 11, "raman_active": false, "kinetic_energy": "Na 65%, N 35%"}, {"frequency_cm-1": 217, "symmetry": "A2u (∥ c)", "relative_intensity": 14, "raman_active": false, "kinetic_energy": "Na 65%, N 35%"}, {"frequency_cm-1": 658, "symmetry": "Eu (⊥ c)", "relative_intensity": 2, "raman_active": false, "kinetic_energy": "N 100%", "motion": "bends N₃ groups"}, {"frequency_cm-1": 1393, "symmetry": "A1g", "relative_intensity": null, "raman_active": true, "kinetic_energy": "N 100%", "motion": "stretches N–N symmetrically"}, {"frequency_cm-1": 2195, "symmetry": "A2u (∥ c)", "relative_intensity": 100, "raman_active": false, "kinetic_energy": "N 100%", "motion": "stretches N–N antisymmetrically"}]}, "structure": {"cell": {"a": 3.61, "c": 15.251}, "sites": [["Na", "3a", 0, 0, 0], ["N", "3b", 0, 0, 0.5], ["N", "6c", 0, 0, 0.4231]], "relaxed_in": "r²SCAN", "starting_structure": "a measured one from the Crystallography Open Database"}, "ground_state": {"method": "r²SCAN", "program": "dft", "energy_above_hull_meV_per_atom": 0, "magnetic_order": "none"}, "notes_on_the_results": {"notes": ["Only a few kinds of bond are examined in naming a mode's motion, so it may also stretch others. The measured lines, matched by symmetry and order, are from Benchafia et al. (PMC5640604).", "The Born charges, as means over directions and each element's atoms, are 1.20 for Na and −0.40 for N. A line's dipole needn't follow from the mean Born charges, since their principal values run from 1.03 to 1.54 for Na and from −2.24 to 2.95 for N."]}, "run_times": {"this_property": ["r²SCAN DFPT Γ-point phonons, permittivity and Born charges with their ground state (4 atoms, 196 k-points, further k-points of its own for the field's response): 19 s on 4 vCPUs (Intel Xeon)."]}}